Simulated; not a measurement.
{"formula": "AgCrHfS4", "space_group": "P2", "property": "band gap", "method": {"name": "HSE06, without phonons or spin–orbit coupling, but for the values that name the coupling", "program": "dft", "known_error": "In our tests on 44 magnetic insulators of 3d metals, HSE06 missed the measured gap, mostly an edge of absorption, by 0.7 eV on average, and was usually too wide."}, "notes": ["Whether the gap is direct is judged in the zone of the magnetic cell, which is twice as large as the crystal's primitive cell and folds its bands.", "HSE06 can open a false gap in a magnetic chalcogenide, pnictide or intermetallic compound of V, Cr, Fe, Co or Ni that is really a metal, or make a real gap far too wide: in one of our tests three times the measured one.", "That is with the moments along c, and is only an estimate, since a magnet's band edges may be other states in the two methods.", "The remaining notes are on the crystal's structure and ground state.", "r²SCAN can choose the wrong magnetic order, or give one to a crystal that really has none."], "caution": "The crystal's structure or ground state is in some doubt; see the notes after the results.", "values": {"band_gap_eV": 1.92, "gap_type": "indirect", "least_direct_gap_eV": 2.11, "band_gap_with_spin_orbit_eV": 1.91}, "structure": {"cell": {"a": 6.168, "b": 7.142, "c": 6.551, "beta": 95.52}, "sites": [["Ag", "1a", 0, 0, 0], ["Ag", "1a", 0, 0.4368, 0], ["Cr", "1b", 0, 0.0279, 0.5], ["Cr", "1d", 0.5, 0.2828, 0.5], ["Hf", "1b", 0, 0.5193, 0.5], ["Hf", "1d", 0.5, 0.7915, 0.5], ["S", "2e", 0.1822, 0.7843, 0.7202], ["S", "2e", 0.1972, 0.2664, 0.7116], ["S", "2e", 0.3055, 0.0431, 0.2918], ["S", "2e", 0.3197, 0.5248, 0.282]], "relaxed_in": "r²SCAN", "starting_structure": "a calculated one from the Alexandria database"}, "ground_state": {"method": "r²SCAN", "program": "dft", "energy_above_hull_meV_per_atom": 24, "band_gap_eV": 1.29, "band_gap_with_spin_orbit_eV": 1.28, "magnetic_order": "antiferromagnetic"}, "notes_on_the_results": {"notes": ["The gap with spin–orbit coupling is HSE06's, less the 0.01 eV that the coupling takes from the gap in r²SCAN on this structure.", "The remaining notes are on the crystal's structure and ground state.", "Another structure of this formula, one from the Materials Project in space group Imma, lies 21 meV per atom below the crystal."]}, "run_times": {"this_property": ["HSE06 single point with band energies (28 atoms, 16 k-points, bands at 6 k-points, spin-polarised): 4.0 min on 32 vCPUs (Intel Xeon)."]}}